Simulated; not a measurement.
{"material": "amorphous Zn₀.₇Zr₀.₃O₁.₃ on Si", "family": "amorphous insulators on silicon, germanium and other cubic channels", "design": {"channel": "Si", "host": "Zn", "guest": "Zr", "share": 0.3, "nitrogen": 0}, "what": "one periodic stack of amorphous Zn₀.₇Zr₀.₃O₁.₃ and Si(001), with two interfaces", "formula": "Zn42Zr18O94Si88", "method": "A stack is periodic, with two abrupt interfaces on Si(001), and has no native oxide, interlayer, hydrogen or fixed charge. The insulator has just enough extra anions to take the electrons of the faces' cut bonds. The insulator was melted and quenched between the faces by the learned potential PET-MAD, with every mass set to 25 u, under restraints that keep the channel whole, its back bonds free of anions, the anions apart and the film unpolarised. Then r²SCAN relaxed it for up to about eight steps at one k-point, with the channel's inner planes held, and lined up the two sides by the potentials at their atoms. The insulator's edges are medians over 6 cells of the glass alone, which PET-MAD quenched and r²SCAN relaxed. They are from PBE0 with 1/ε∞ of exact exchange, in one snapshot of PET-MAD's zero-point and 300 K vibrations. The channel's edges are HSE06's at r²SCAN's lattice, with the valence edge raised as spin–orbit coupling raises r²SCAN's. The code is our DFT code, but for the channel's lattice and spin–orbit shift and the glass's ε∞, which are VASP's.", "check_against_measurements": {"summary": "This method failed its check, against internal photoemission from one group on 12 channels and photoemission from seven groups on silicon. Between channels, a change in the insulator's conduction edge over the channel's valence edge was 0.68 eV off (root mean square), where 0.5 was allowed and predicting no change gives 0.70. A change of insulator was 0.69 eV off for electrons, against 0.64, and 0.87 for holes, against 0.92. Without silica, both were about twice as far off as predicting no change. Against internal photoemission, the conduction edges of insulators other than silica lay 0.5 eV too low on silicon, on average, and 0.5 eV too high on germanium. Barriers for holes were 0.7 eV too high on average, and Al₂O₃'s and HfO₂'s on silicon 0.9 to 2.3 eV too high. Nine of the alloy channels weren't compared, SiGe among them. The channel's gap, which the barrier for electrons subtracts, is unchecked, as are the density, the permittivity and the bonds.", "properties": {}}, "caveats": ["The potential feels no long-range field, and it sets where the ions near the interface end up, and so the interface's dipole. Melting eight pairs again in r²SCAN moved their mean barriers by up to 0.7 eV, and the standard errors leave that out.", "A stack has a gap if r²SCAN gives it over 0.3 eV at its one k-point. The others are averaged in, and the mean is unsound if they are the majority.", "By our own rule, a cell is partly crystallised if its cations' strongest Bragg peak is over half a perfect crystal's. Glassy ones have 0.15 to 0.4 of it, and some lie between.", "The hybrid's gaps of these glasses can miss those of real films by about 2 eV either way. Silica's is 9.9 eV against a measured 8.9 (Afanas'ev and Stesmans, 2000)."], "this_stack": {"electron_barrier_ev": -0.068, "hole_barrier_ev": 3.153, "r2scan_gap_at_one_k_point_ev": 0.652}, "mean_of_all_stacks": {"electron_barrier_ev": 0.128, "hole_barrier_ev": 2.956, "percent_with_a_gap": 80.0}, "partly_crystallised": false, "strongest_bragg_peak_of_the_cations": 0.165, "mean_atom_of_the_channel_faces": {"bonds_to_insulator_anions": 2.0, "bonds_to_insulator_cations": 0.0, "bonds_along_the_face": 0.0, "share_with_under_four_bonds": 0.0}, "largest_force_left_ev_angstrom": 0.133, "quench_ps": 15.3, "structure_from_learned_potential": {"lattice_angstrom": [[10.88, 0.0, 0.0], [0.0, 10.88, 0.0], [0.0, 0.0, 33.035]], "sites_fractional": [["Si", 0.0436, 0.0171, 0.4134], ["Si", 0.232, 0.2422, 0.4071], ["Si", 0.9858, 0.4745, 0.4132], ["Si", 0.2769, 0.7689, 0.4122], ["Si", 0.4615, 0.9978, 0.415], ["Si", 0.7738, 0.2728, 0.4128], ["Si", 0.5388, 0.51, 0.413], ["Si", 0.7341, 0.7307, 0.4179], ["Si", 0.1195, 0.3769, 0.3676], ["Si", 0.3721, 0.1297, 0.3673], ["Si", 0.1345, 0.8728, 0.3697], ["Si", 0.3854, 0.6208, 0.3741], ["Si", 0.6372, 0.375, 0.3685], ["Si", 0.8819, 0.1201, 0.3757], ["Si", 0.623, 0.8815, 0.3782], ["Si", 0.8775, 0.6272, 0.3744], ["Si", 0.9964, 0.2454, 0.3294], ["Si", 0.2509, 0.0007, 0.3275], ["Si", 0.0005, 0.7499, 0.3309], ["Si", 0.2535, 0.5035, 0.3306], ["Si", 0.504, 0.2531, 0.3291], ["Si", 0.7502, 0.9996, 0.3333], ["Si", 0.504, 0.7537, 0.3321], ["Si", 0.757, 0.5058, 0.3291], ["Si", 0.125, 0.125, 0.2882], ["Si", 0.375, 0.375, 0.2882], ["Si", 0.125, 0.625, 0.2882], ["Si", 0.375, 0.875, 0.2882], ["Si", 0.625, 0.125, 0.2882], ["Si", 0.875, 0.375, 0.2882], ["Si", 0.625, 0.625, 0.2882], ["Si", 0.875, 0.875, 0.2882], ["Si", 0.0, 0.0, 0.247], ["Si", 0.25, 0.25, 0.247], ["Si", 0.0, 0.5, 0.247], ["Si", 0.25, 0.75, 0.247], ["Si", 0.5, 0.0, 0.247], ["Si", 0.75, 0.25, 0.247], ["Si", 0.5, 0.5, 0.247], ["Si", 0.75, 0.75, 0.247], ["Si", 0.125, 0.375, 0.2058], ["Si", 0.375, 0.125, 0.2058], ["Si", 0.125, 0.875, 0.2058], ["Si", 0.375, 0.625, 0.2058], ["Si", 0.625, 0.375, 0.2058], ["Si", 0.875, 0.125, 0.2058], ["Si", 0.625, 0.875, 0.2058], ["Si", 0.875, 0.625, 0.2058], ["Si", 0.0, 0.25, 0.1647], ["Si", 0.25, 0.0, 0.1647], ["Si", 0.0, 0.75, 0.1647], ["Si", 0.25, 0.5, 0.1647], ["Si", 0.5, 0.25, 0.1647], ["Si", 0.75, 0.0, 0.1647], ["Si", 0.5, 0.75, 0.1647], ["Si", 0.75, 0.5, 0.1647], ["Si", 0.125, 0.125, 0.1235], ["Si", 0.375, 0.375, 0.1235], ["Si", 0.125, 0.625, 0.1235], ["Si", 0.375, 0.875, 0.1235], ["Si", 0.625, 0.125, 0.1235], ["Si", 0.875, 0.375, 0.1235], ["Si", 0.625, 0.625, 0.1235], ["Si", 0.875, 0.875, 0.1235], ["Si", 0.0005, 0.9984, 0.0815], ["Si", 0.2521, 0.2479, 0.084], ["Si", 0.9979, 0.5028, 0.0809], ["Si", 0.2488, 0.7507, 0.0809], ["Si", 0.5032, 0.9979, 0.0808], ["Si", 0.7508, 0.2482, 0.0814], ["Si", 0.5006, 0.5, 0.0826], ["Si", 0.7536, 0.7473, 0.0805], ["Si", 0.1301, 0.3754, 0.0442], ["Si", 0.3734, 0.124, 0.0415], ["Si", 0.1205, 0.8699, 0.0381], ["Si", 0.3778, 0.6264, 0.0412], ["Si", 0.6268, 0.3752, 0.041], ["Si", 0.8744, 0.1229, 0.0398], ["Si", 0.6316, 0.8755, 0.0388], ["Si", 0.8759, 0.6218, 0.0353], ["Si", 0.0232, 0.2354, 0.004], ["Si", 0.2241, 0.022, 0.0006], ["Si", 0.9797, 0.768, 0.9927], ["Si", 0.2709, 0.4793, 0.0024], ["Si", 0.4783, 0.2735, 0.0025], ["Si", 0.7751, 0.9806, 0.9956], ["Si", 0.5231, 0.7293, 0.9999], ["Si", 0.7233, 0.5136, 0.9954], ["Zn", 0.1734, 0.0299, 0.8773], ["Zn", 0.6756, 0.3162, 0.8307], ["O", 0.4854, 0.4392, 0.6726], ["O", 0.7378, 0.1912, 0.7906], ["O", 0.7414, 0.4606, 0.9488], ["O", 0.7951, 0.2404, 0.8937], ["O", 0.6637, 0.3668, 0.5317], ["Zn", 0.3709, 0.1363, 0.9356], ["O", 0.2874, 0.3023, 0.4482], ["Zr", 0.0377, 0.7148, 0.574], ["Zr", 0.5231, 0.484, 0.7316], ["O", 0.0814, 0.6349, 0.8415], ["Zn", 0.6066, 0.738, 0.5752], ["O", 0.0802, 0.8803, 0.8677], ["O", 0.0358, 0.9498, 0.4576], ["Zn", 0.8993, 0.1327, 0.8649], ["Zn", 0.4394, 0.7285, 0.7759], ["O", 0.5167, 0.1015, 0.6906], ["O", 0.5237, 0.2147, 0.9595], ["Zn", 0.6545, 0.1523, 0.6523], ["Zn", 0.7835, 0.7457, 0.5143], ["Zn", 0.9969, 0.471, 0.7442], ["O", 0.4822, 0.0231, 0.9069], ["O", 0.2156, 0.7065, 0.4527], ["O", 0.5086, 0.4326, 0.4543], ["Zn", 0.355, 0.0885, 0.6592], ["Zn", 0.3178, 0.1566, 0.4835], ["O", 0.0122, 0.5684, 0.6142], ["O", 0.1817, 0.1411, 0.779], ["O", 0.0125, 0.4624, 0.8968], ["O", 0.9066, 0.539, 0.6986], ["Zn", 0.4218, 0.2881, 0.8003], ["Zn", 0.1155, 0.3002, 0.9179], ["Zn", 0.5342, 0.2566, 0.4709], ["O", 0.0638, 0.507, 0.4535], ["Zr", 0.2183, 0.5088, 0.4883], ["O", 0.897, 0.6353, 0.5431], ["O", 0.9085, 0.0048, 0.8239], ["Zn", 0.6392, 0.473, 0.8989], ["O", 0.3891, 0.5656, 0.5166], ["Zn", 0.2372, 0.806, 0.8435], ["O", 0.2214, 0.7388, 0.5994], ["Zr", 0.6785, 0.6847, 0.8306], ["O", 0.3088, 0.9734, 0.8424], ["O", 0.7109, 0.2621, 0.6996], ["Zn", 0.874, 0.3702, 0.9247], ["O", 0.3396, 0.6783, 0.8197], ["Zn", 0.0931, 0.2295, 0.6583], ["O", 0.3686, 0.8822, 0.4265], ["O", 0.5775, 0.3651, 0.7788], ["O", 0.1727, 0.4729, 0.7583], ["O", 0.6173, 0.6275, 0.7749], ["O", 0.6713, 0.0588, 0.8576], ["O", 0.0344, 0.7138, 0.951], ["Zr", 0.329, 0.6074, 0.5724], ["Zn", 0.0853, 0.7876, 0.4787], ["O", 0.3955, 0.6126, 0.7316], ["O", 0.9788, 0.3396, 0.8166], ["O", 0.4794, 0.1214, 0.7941], ["Zn", 0.5534, 0.5002, 0.5076], ["Zr", 0.9311, 0.5068, 0.8395], ["O", 0.1571, 0.7043, 0.6869], ["O", 0.3891, 0.9093, 0.6624], ["O", 0.4879, 0.6552, 0.6044], ["Zn", 0.0415, 0.0266, 0.7738], ["O", 0.5535, 0.3176, 0.8788], ["O", 0.0085, 0.2897, 0.7318], ["O", 0.2041, 0.5266, 0.9619], ["O", 0.6604, 0.6167, 0.5343], ["Zr", 0.5891, 0.1924, 0.7444], ["O", 0.1643, 0.6171, 0.5344], ["O", 0.3769, 0.3784, 0.9892], ["Zr", 0.2092, 0.2847, 0.7348], ["O", 0.0298, 0.8507, 0.5291], ["O", 0.2067, 0.1108, 0.5271], ["Zn", 0.1369, 0.2555, 0.8289], ["Zn", 0.5852, 0.2207, 0.5603], ["Zn", 0.4901, 0.9871, 0.8489], ["O", 0.1429, 0.1283, 0.4233], ["Zn", 0.9761, 0.6698, 0.6618], ["O", 0.6835, 0.1301, 0.5957], ["O", 0.4767, 0.7774, 0.9579], ["O", 0.3771, 0.2051, 0.6154], ["O", 0.1227, 0.2671, 0.6009], ["Zn", 0.8994, 0.2383, 0.7749], ["O", 0.8033, 0.8122, 0.7885], ["O", 0.0925, 0.8542, 0.7809], ["O", 0.905, 0.0537, 0.7387], ["O", 0.2063, 0.3695, 0.523], ["O", 0.6731, 0.5442, 0.7014], ["Zr", 0.2753, 0.2548, 0.5637], ["O", 0.2707, 0.995, 0.9542], ["Zn", 0.0815, 0.7834, 0.7309], ["Zr", 0.8185, 0.9616, 0.6013], ["O", 0.719, 0.8582, 0.5619], ["O", 0.8984, 0.3527, 0.5506], ["O", 0.9911, 0.2963, 0.9604], ["Zr", 0.7903, 0.4922, 0.5628], ["O", 0.7496, 0.4735, 0.8476], ["O", 0.6306, 0.6222, 0.4278], ["O", 0.4656, 0.0866, 0.4554], ["Zn", 0.2316, 0.5327, 0.816], ["O", 0.8934, 0.5769, 0.7805], ["Zn", 0.2392, 0.5585, 0.7099], ["O", 0.8771, 0.3766, 0.4267], ["Zr", 0.781, 0.6613, 0.7348], ["O", 0.7336, 0.4858, 0.6198], ["Zn", 0.8785, 0.1723, 0.6965], ["O", 0.7827, 0.0134, 0.6591], ["O", 0.9455, 0.0627, 0.5734], ["O", 0.2752, 0.752, 0.9014], ["O", 0.4021, 0.8902, 0.7532], ["O", 0.4416, 0.2354, 0.5264], ["O", 0.9347, 0.8185, 0.6142], ["O", 0.2825, 0.5141, 0.883], ["O", 0.5724, 0.6233, 0.8763], ["O", 0.6218, 0.6205, 0.989], ["O", 0.9203, 0.269, 0.6492], ["O", 0.3974, 0.3042, 0.736], ["Zn", 0.9403, 0.2363, 0.5905], ["Zr", 0.1429, 0.6119, 0.9126], ["Zn", 0.3773, 0.8767, 0.9278], ["Zn", 0.3759, 0.3641, 0.8804], ["O", 0.6498, 0.01, 0.7464], ["O", 0.798, 0.7768, 0.4588], ["Zn", 0.4038, 0.6455, 0.8786], ["Zr", 0.5196, 0.9144, 0.7085], ["O", 0.2029, 0.4023, 0.6774], ["O", 0.2132, 0.1511, 0.6903], ["O", 0.069, 0.1689, 0.8754], ["Zn", 0.3597, 0.3525, 0.6483], ["Zn", 0.5837, 0.5498, 0.6423], ["Zr", 0.7266, 0.9858, 0.8032], ["Zn", 0.8103, 0.9243, 0.7094], ["Zr", 0.0334, 0.0417, 0.517], ["O", 0.66, 0.7974, 0.7066], ["O", 0.8478, 0.6922, 0.8572], ["Zr", 0.6376, 0.1418, 0.912], ["O", 0.8771, 0.8755, 0.9829], ["O", 0.9144, 0.7777, 0.7082], ["O", 0.2821, 0.3546, 0.8233], ["Zr", 0.9711, 0.8047, 0.8282], ["O", 0.3002, 0.4454, 0.5969], ["O", 0.1229, 0.1295, 0.9915], ["O", 0.704, 0.2384, 0.455], ["Zn", 0.8113, 0.2748, 0.5038], ["Zn", 0.2684, 0.7932, 0.6518], ["O", 0.9253, 0.1513, 0.4924], ["Zn", 0.3252, 0.0234, 0.7852], ["O", 0.5921, 0.8522, 0.8248], ["Zn", 0.1249, 0.443, 0.6216], ["Zn", 0.8083, 0.4137, 0.6702], ["O", 0.7268, 0.0458, 0.9545], ["O", 0.2762, 0.249, 0.9081]]}, "structure_after_r2scan": {"lattice_angstrom": [[10.88, 0.0, 0.0], [0.0, 10.88, 0.0], [0.0, 0.0, 33.035]], "sites_fractional": [["Si", 0.0348, 0.0286, 0.4099], ["Si", 0.2489, 0.2255, 0.4075], ["Si", 0.9838, 0.4724, 0.4135], ["Si", 0.2577, 0.7762, 0.4117], ["Si", 0.4682, 0.9796, 0.4147], ["Si", 0.7597, 0.2821, 0.4116], ["Si", 0.5306, 0.5275, 0.4129], ["Si", 0.7452, 0.7264, 0.4152], ["Si", 0.1292, 0.3723, 0.3722], ["Si", 0.3805, 0.1157, 0.3666], ["Si", 0.1251, 0.8801, 0.3678], ["Si", 0.3749, 0.6287, 0.3747], ["Si", 0.6243, 0.3841, 0.3688], ["Si", 0.8731, 0.1296, 0.3751], ["Si", 0.6282, 0.8755, 0.3777], ["Si", 0.8808, 0.6206, 0.3722], ["Si", 0.9997, 0.2496, 0.3305], ["Si", 0.2509, 0.9994, 0.3264], ["Si", 0.9994, 0.7491, 0.3295], ["Si", 0.2519, 0.5021, 0.3312], ["Si", 0.502, 0.2511, 0.3289], ["Si", 0.7496, 0.0004, 0.3326], ["Si", 0.5026, 0.7532, 0.332], ["Si", 0.7538, 0.5035, 0.3284], ["Si", 0.125, 0.125, 0.2882], ["Si", 0.375, 0.375, 0.2882], ["Si", 0.125, 0.625, 0.2882], ["Si", 0.375, 0.875, 0.2882], ["Si", 0.625, 0.125, 0.2882], ["Si", 0.875, 0.375, 0.2882], ["Si", 0.625, 0.625, 0.2882], ["Si", 0.875, 0.875, 0.2882], ["Si", 0.0, 0.0, 0.247], ["Si", 0.25, 0.25, 0.247], ["Si", 0.0, 0.5, 0.247], ["Si", 0.25, 0.75, 0.247], ["Si", 0.5, 0.0, 0.247], ["Si", 0.75, 0.25, 0.247], ["Si", 0.5, 0.5, 0.247], ["Si", 0.75, 0.75, 0.247], ["Si", 0.125, 0.375, 0.2058], ["Si", 0.375, 0.125, 0.2058], ["Si", 0.125, 0.875, 0.2058], ["Si", 0.375, 0.625, 0.2058], ["Si", 0.625, 0.375, 0.2058], ["Si", 0.875, 0.125, 0.2058], ["Si", 0.625, 0.875, 0.2058], ["Si", 0.875, 0.625, 0.2058], ["Si", 0.0, 0.25, 0.1647], ["Si", 0.25, 0.0, 0.1647], ["Si", 0.0, 0.75, 0.1647], ["Si", 0.25, 0.5, 0.1647], ["Si", 0.5, 0.25, 0.1647], ["Si", 0.75, 0.0, 0.1647], ["Si", 0.5, 0.75, 0.1647], ["Si", 0.75, 0.5, 0.1647], ["Si", 0.125, 0.125, 0.1235], ["Si", 0.375, 0.375, 0.1235], ["Si", 0.125, 0.625, 0.1235], ["Si", 0.375, 0.875, 0.1235], ["Si", 0.625, 0.125, 0.1235], ["Si", 0.875, 0.375, 0.1235], ["Si", 0.625, 0.625, 0.1235], ["Si", 0.875, 0.875, 0.1235], ["Si", 0.9976, 0.0006, 0.0814], ["Si", 0.2499, 0.2494, 0.0843], ["Si", 0.996, 0.5044, 0.0813], ["Si", 0.2471, 0.7513, 0.0816], ["Si", 0.5024, 0.9987, 0.0811], ["Si", 0.7493, 0.2488, 0.0812], ["Si", 0.5002, 0.5, 0.0829], ["Si", 0.7506, 0.7488, 0.0799], ["Si", 0.1245, 0.375, 0.0448], ["Si", 0.3718, 0.1251, 0.0423], ["Si", 0.1159, 0.8688, 0.039], ["Si", 0.3751, 0.6257, 0.0424], ["Si", 0.6232, 0.3739, 0.0404], ["Si", 0.8712, 0.125, 0.0386], ["Si", 0.6258, 0.8764, 0.0376], ["Si", 0.8742, 0.6222, 0.0351], ["Si", 0.022, 0.2369, 0.0028], ["Si", 0.2199, 0.0225, 0.0042], ["Si", 0.9743, 0.7708, 0.993], ["Si", 0.2651, 0.4803, 0.005], ["Si", 0.4701, 0.2763, 0.0024], ["Si", 0.7697, 0.9824, 0.9953], ["Si", 0.5175, 0.7252, 0.0001], ["Si", 0.721, 0.5136, 0.9961], ["Zn", 0.1778, 0.0587, 0.8709], ["Zn", 0.6548, 0.3283, 0.8285], ["O", 0.4765, 0.4568, 0.6677], ["O", 0.7299, 0.2031, 0.7906], ["O", 0.7368, 0.4632, 0.9485], ["O", 0.7852, 0.2382, 0.8957], ["O", 0.6053, 0.4131, 0.5421], ["Zn", 0.3611, 0.1304, 0.9378], ["O", 0.3311, 0.2543, 0.4473], ["Zr", 0.0172, 0.7369, 0.5722], ["Zr", 0.5038, 0.5042, 0.727], ["O", 0.0703, 0.6441, 0.836], ["Zn", 0.5943, 0.7683, 0.5728], ["O", 0.0789, 0.9041, 0.8623], ["O", 0.0142, 0.9609, 0.4536], ["Zn", 0.8886, 0.1381, 0.8648], ["Zn", 0.4261, 0.7388, 0.7745], ["O", 0.5144, 0.1232, 0.6877], ["O", 0.512, 0.2194, 0.9583], ["Zn", 0.6512, 0.1747, 0.6498], ["Zn", 0.775, 0.7698, 0.5134], ["Zn", 0.9721, 0.4884, 0.7434], ["O", 0.475, 0.013, 0.9119], ["O", 0.1797, 0.7273, 0.4517], ["O", 0.4875, 0.461, 0.4552], ["Zn", 0.3534, 0.1139, 0.6536], ["Zn", 0.348, 0.1066, 0.4855], ["O", 0.0051, 0.5939, 0.6135], ["O", 0.1787, 0.162, 0.772], ["O", 0.0047, 0.4656, 0.8947], ["O", 0.8901, 0.5616, 0.6967], ["Zn", 0.3981, 0.3149, 0.7894], ["Zn", 0.1091, 0.2989, 0.9119], ["Zn", 0.5067, 0.2795, 0.4662], ["O", 0.0461, 0.52, 0.4553], ["Zr", 0.2011, 0.5549, 0.4886], ["O", 0.8771, 0.6506, 0.5437], ["O", 0.8731, 0.0005, 0.8299], ["Zn", 0.6311, 0.4789, 0.899], ["O", 0.3694, 0.6252, 0.5146], ["Zn", 0.2275, 0.8151, 0.844], ["O", 0.2064, 0.7753, 0.5963], ["Zr", 0.6716, 0.6825, 0.8281], ["O", 0.3086, 0.9823, 0.8384], ["O", 0.7134, 0.2841, 0.6953], ["Zn", 0.869, 0.3703, 0.9256], ["O", 0.326, 0.6851, 0.8187], ["Zn", 0.0917, 0.2447, 0.644], ["O", 0.3613, 0.8765, 0.4267], ["O", 0.5683, 0.3799, 0.7726], ["O", 0.1499, 0.4951, 0.7525], ["O", 0.5959, 0.6434, 0.7722], ["O", 0.6337, 0.0754, 0.8544], ["O", 0.0279, 0.718, 0.9506], ["Zr", 0.319, 0.6449, 0.5722], ["Zn", 0.0083, 0.7862, 0.4663], ["O", 0.3766, 0.6337, 0.7274], ["O", 0.9691, 0.3616, 0.8089], ["O", 0.4613, 0.1526, 0.7793], ["Zn", 0.5239, 0.5359, 0.5072], ["Zr", 0.9225, 0.5201, 0.8384], ["O", 0.1426, 0.7274, 0.6836], ["O", 0.3748, 0.9354, 0.6612], ["O", 0.4796, 0.6859, 0.6042], ["Zn", 0.0525, 0.0423, 0.7623], ["O", 0.5441, 0.3248, 0.8782], ["O", 0.9905, 0.3112, 0.726], ["O", 0.191, 0.5345, 0.9666], ["O", 0.6429, 0.6512, 0.5304], ["Zr", 0.5988, 0.2093, 0.7418], ["O", 0.1424, 0.6264, 0.5384], ["O", 0.3673, 0.3792, 0.9885], ["Zr", 0.1866, 0.308, 0.724], ["O", 0.9999, 0.8591, 0.5236], ["O", 0.2094, 0.1111, 0.5235], ["Zn", 0.1252, 0.2775, 0.8202], ["Zn", 0.5793, 0.2445, 0.5592], ["Zn", 0.4784, 0.9672, 0.8561], ["O", 0.1418, 0.1281, 0.4227], ["Zn", 0.9589, 0.6925, 0.6596], ["O", 0.6772, 0.1484, 0.5935], ["O", 0.4648, 0.7552, 0.9566], ["O", 0.3647, 0.2291, 0.6089], ["O", 0.1118, 0.2949, 0.588], ["Zn", 0.8891, 0.2472, 0.7704], ["O", 0.7855, 0.8218, 0.786], ["O", 0.0745, 0.8728, 0.7776], ["O", 0.9043, 0.0785, 0.736], ["O", 0.2339, 0.3944, 0.5126], ["O", 0.6548, 0.5697, 0.6982], ["Zr", 0.2739, 0.27, 0.5532], ["O", 0.269, 0.9898, 0.9587], ["Zn", 0.0645, 0.7974, 0.7282], ["Zr", 0.8119, 0.9888, 0.5982], ["O", 0.7117, 0.8844, 0.5594], ["O", 0.8579, 0.3696, 0.5429], ["O", 0.9952, 0.2945, 0.9576], ["Zr", 0.7566, 0.5131, 0.5601], ["O", 0.7399, 0.4799, 0.847], ["O", 0.636, 0.6276, 0.4284], ["O", 0.4906, 0.0519, 0.4571], ["Zn", 0.2124, 0.5502, 0.807], ["O", 0.8602, 0.5868, 0.7793], ["Zn", 0.2227, 0.5774, 0.7042], ["O", 0.8695, 0.379, 0.4285], ["Zr", 0.7633, 0.6805, 0.7324], ["O", 0.7286, 0.5118, 0.6188], ["Zn", 0.8812, 0.1912, 0.6892], ["O", 0.7871, 0.0416, 0.6576], ["O", 0.9414, 0.0811, 0.5685], ["O", 0.2631, 0.7521, 0.9001], ["O", 0.3992, 0.9025, 0.7523], ["O", 0.4415, 0.2268, 0.5231], ["O", 0.9219, 0.8423, 0.6137], ["O", 0.2783, 0.5056, 0.8906], ["O", 0.5599, 0.6234, 0.8728], ["O", 0.6225, 0.6224, 0.9902], ["O", 0.918, 0.2887, 0.6407], ["O", 0.3638, 0.3544, 0.7313], ["Zn", 0.9284, 0.259, 0.5807], ["Zr", 0.1386, 0.6091, 0.9153], ["Zn", 0.3644, 0.8672, 0.9325], ["Zn", 0.3644, 0.3563, 0.8779], ["O", 0.6487, 0.0235, 0.7446], ["O", 0.824, 0.7641, 0.4566], ["Zn", 0.3899, 0.6396, 0.8768], ["Zr", 0.5083, 0.9349, 0.7062], ["O", 0.1885, 0.4221, 0.67], ["O", 0.1986, 0.17, 0.6813], ["O", 0.056, 0.1867, 0.8656], ["Zn", 0.3503, 0.3796, 0.6404], ["Zn", 0.5768, 0.5758, 0.6408], ["Zr", 0.7036, 0.9898, 0.804], ["Zn", 0.7985, 0.9476, 0.7078], ["Zr", 0.0336, 0.0474, 0.5121], ["O", 0.647, 0.8196, 0.7019], ["O", 0.841, 0.7019, 0.8548], ["Zr", 0.6254, 0.1448, 0.9123], ["O", 0.8725, 0.8785, 0.9823], ["O", 0.8979, 0.7983, 0.7069], ["O", 0.2726, 0.3771, 0.8219], ["Zr", 0.9583, 0.8248, 0.8267], ["O", 0.2919, 0.4777, 0.5924], ["O", 0.1227, 0.1308, 0.992], ["O", 0.6878, 0.2591, 0.4554], ["Zn", 0.8277, 0.2986, 0.4914], ["Zn", 0.2508, 0.8236, 0.6496], ["O", 0.9436, 0.1743, 0.4892], ["Zn", 0.3249, 0.0405, 0.783], ["O", 0.5824, 0.852, 0.8268], ["Zn", 0.1164, 0.4662, 0.6123], ["Zn", 0.8062, 0.4317, 0.6662], ["O", 0.7184, 0.0475, 0.9541], ["O", 0.2648, 0.2208, 0.9008]]}, "definitions": "The barrier for holes is the channel's valence edge less the insulator's, and that for electrons is the insulator's conduction edge less the channel's. By our own rule, the glass's valence edge passes over one filled level for every 20 anions, which in oxides usually puts it 0.2 to 0.7 eV under the highest, and with nitrogen can put it further. Its conduction edge passes over up to as many empty levels that are spread over fewer than ten atoms.", "run_times": ["r²SCAN and HSE06 on the channel's crystal in our DFT code (8 atoms): 26 s on 16 vCPUs (Intel Xeon).", "melt, quench and vibrations of the glass with PET-MAD, 6 runs (122 atoms): 2,888 to 3,012 s each on 4 vCPUs (AMD EPYC).", "r²SCAN relaxation of the glass in our DFT code, 6 runs (122 atoms): 126 to 508 s each on 16 vCPUs (AMD EPYC).", "levels of the glass in our DFT code, once with HSE06 and twice with dielectric-dependent PBE0, 6 runs (122 atoms): 383 to 909 s each on 16 vCPUs (AMD EPYC, Intel Xeon).", "melt and quench of the insulator on the channel with PET-MAD, 10 runs (242 atoms): 646 to 1,428 s each on 16 vCPUs (AMD EPYC, Intel Xeon).", "r²SCAN relaxation of the stack in our DFT code, 10 runs (242 atoms): 159 to 606 s each on 16 vCPUs (AMD EPYC, Intel Xeon)."]}